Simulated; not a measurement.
{"formula": "SrCaCrNbO6", "space_group": "Pc", "property": "band gap", "method": {"name": "HSE06, without phonons or spin–orbit coupling", "program": "dft", "known_error": "In our tests on 44 magnetic insulators of 3d metals, HSE06 missed the measured gap, mostly an edge of absorption, by 0.7 eV on average, and was usually too wide."}, "notes": ["Whether the gap is direct is judged in the zone of the magnetic cell, which is twice as large as the crystal's primitive cell and folds its bands.", "Excitations within a partly filled d shell can absorb light far below this gap.", "The remaining notes are on the crystal's structure and ground state.", "r²SCAN+U can choose the wrong magnetic order, or give one to a crystal that really has none."], "structure": {"cell": {"a": 5.507, "b": 5.541, "c": 9.541, "beta": 125.2}, "sites": [["Sr", "2a", 0, 0.2304, 0], ["Ca", "2a", 0.4867, 0.2882, 0.4982], ["Cr", "2a", 0.2462, 0.2488, 0.7494], ["Nb", "2a", 0.7468, 0.2478, 0.2501], ["O", "2a", 0.0707, 0.0372, 0.2872], ["O", "2a", 0.4427, 0.4747, 0.2212], ["O", "2a", 0.4969, 0.0365, 0.7115], ["O", "2a", 0.55, 0.2669, -0.0001], ["O", "2a", 0.9211, 0.2405, 0.4994], ["O", "2a", 1.0024, 0.4755, 0.7801]], "relaxed_in": "r²SCAN+U (U = 1 eV on Cr)", "starting_structure": "a calculated one from the Materials Project"}, "values": {"band_gap_eV": 3.95, "gap_type": "indirect, but nearly direct", "least_direct_gap_eV": 3.97, "sizes_of_the_largest_moments_within_atomic_spheres_μB": {"Cr": 2.42}}, "ground_state": {"method": "r²SCAN+U", "program": "dft", "energy_above_hull_meV_per_atom": 13, "band_gap_eV": 2.71, "magnetic_order": "antiferromagnetic"}, "run_times": {"this_property": ["HSE06 single point with band energies (40 atoms, 16 k-points, bands at 3 k-points, spin-polarised): 3.6 min on 16 vCPUs (AMD EPYC)."]}}